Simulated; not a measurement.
{"formula": "Ca2Pd3Au", "space_group": "R-3m", "property": "orbital make-up of the electronic states", "method": {"name": "r²SCAN, with Löwdin's projections of the states", "program": "our DFT code", "known_error": "In our tests on 61 crystals, our DFT code and VASP agreed within 0.05 eV on a centre and 1 point on a share nine times in ten, but another choice of orbitals often changes a share by 10 to 60% of itself, and typically moves a centre by 0.1 eV, or by 0.3 for an early metal's d and 0.7 for a metal's p."}, "notes": ["Our DFT code projects the states on free atoms' orbitals, made orthogonal by Löwdin's method, and our own script averages over energy, so counts and shares are approximate.", "A shell's centre is the mean energy of the middle 80% of its filled states, over all its element's atoms, and its marks are the means around their 10% and 90% points. Its count includes its share of the bonds, so a formally empty shell has one too.", "Energies are from the Fermi level, and states are counted down to −12 eV. A shell may have gaps between its marks, so its centre is a mean and needn't be a level. Weight in a distant band can pull a mark far out, and the centre too.", "Densities of states are of both spins, and are converged to about 5%, except beside narrow peaks and in dips. Those at the Fermi level are averaged over about 0.1 eV, so beside a steep edge they take in its tail.", "The empty d shell of Ca is projected on for the shares, and not for the counts.", "The d shell of Ca is wide enough to take in part of the neighbours' states, so its weight at the Fermi level can be too high.", "These states are calculated without spin–orbit coupling, which would split Au 5d."], "caution": "Some of these results are doubtful; see the notes after them.", "values": {"filled_shells": {"Pd 4d": {"electrons_per_atom": 9.5, "centre_eV": -2.71, "lower_mark_eV": -4.5, "upper_mark_eV": -1.3}, "Au 5d": {"electrons_per_atom": 9.7, "centre_eV": -4.86, "lower_mark_eV": -5.6, "upper_mark_eV": -2.5}}, "states_at_the_fermi_level_per_eV_per_atom": 0.39, "mean_states_per_eV_per_atom_in_ranges_from_the_fermi_level": {"−1.5 to 0 eV": 0.59, "−0.3 to 0 eV": 0.45, "0 to 0.3 eV": 0.36, "0 to 1.5 eV": 0.4}, "shares_at_the_fermi_level_percent": {"Pd 4d": 31, "Ca 3d": 22, "Au 5d": 4, "the rest": 43}, "states_at_the_fermi_level_per_eV_per_atom_of_its_element": {"Ca 3d": 0.26, "Pd 4d": 0.24, "Au 5d": 0.082}}, "structure": {"cell": {"a": 5.49, "c": 13.346}, "sites": [["Ca", "6c", 0, 0, 0.3757], ["Pd", "9d", 0.5, 0, 0.5], ["Au", "3a", 0, 0, 0]], "relaxed_in": "r²SCAN", "starting_structure": "a calculated one, made by putting other elements into a structure from the Materials Project or the Crystallography Open Database and relaxing it with the learned potential PET-OMat"}, "ground_state": {"method": "r²SCAN", "program": "our DFT code", "energy_above_hull_meV_per_atom": 0, "magnetic_order": "none"}, "notes_on_the_results": {"notes": ["Within 1.5 eV of the Fermi level the density of states, per eV and atom and averaged over about 0.1 eV, is highest (1.28) at −1.45 eV. Within 1.5 eV of the Fermi level it is lowest (0.29) at +0.40 eV.", "The rest of the states lies in shells that aren't named, such as most elements' outer s, or in no orbital, as between the atoms. At the Fermi level it is so large that the named shells are a poor description. Most metals' empty p shells aren't projected on, so their neighbours' counts and shares take in part of that weight."]}, "run_times": {"this_property": ["Our DFT code, r²SCAN single point with density of states, 2 runs (6 atoms, 8×8×8 k-mesh, 15×15×15 k-mesh for the density of states): 8 to 18 s each on 16 vCPUs (AMD EPYC).", "Of these, the runs added for the analysis of the shells (methods run: r²SCAN) used 2.1 vCPU-minutes.", "Of these, the runs added for the analysis of the Fermi level (methods run: r²SCAN) used 4.8 vCPU-minutes.", "A calculation may also rest on runs that weren't added for it."]}}